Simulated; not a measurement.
{"formula": "TiCuZn", "space_group": "P-62m", "property": "electric field gradients and quadrupole couplings", "method": {"name": "r²SCAN", "program": "dft", "known_error": "In our tests on 74 crystals, none a known magnet or with a U, 83 quadrupole couplings lay typically 10% from the measured ones, but small ones can be far off, and in four salts with nearly degenerate d orbitals Fe's Mössbauer splittings were mostly 1.6 to 3 times too large."}, "notes": ["The gradients are for atoms at rest. Vzz is the tensor's principal value of largest size. A coupling is the size of eQVzz/h, for the isotope's tabulated quadrupole moment Q (Stone, IAEA, INDC(NDS)-0833, 2021). A site's number counts its element's sites in the structure's order.", "The gradients are those of the magnetic state, whose order, uneven filling of the orbitals or slight distortion can give a site a gradient or an asymmetry that the structure's symmetry forbids. Where it makes a site's atoms differ, the largest is given. An NQR line leaves out the hyperfine field of that order, which would split it.", "The remaining notes are on the crystal's structure and ground state.", "r²SCAN can give a metal moments that are too large, or that the real one lacks, and can choose the wrong order."], "caution": "Some of these results are doubtful; see the notes after them.", "structure": {"cell": {"a": 7.085, "c": 2.892}, "sites": [["Ti", "3f", 0.3846, 0, 0], ["Cu", "1a", 0, 0, 0], ["Cu", "2d", "1/3", "2/3", 0.5], ["Zn", "3g", 0.7158, 0, 0.5]], "relaxed_in": "r²SCAN", "starting_structure": "a calculated one from the Alexandria database"}, "values": {"sites": {"Ti": {"Vzz_1e21_V_per_m2": -2.26, "asymmetry": 0.31, "isotope": "49Ti", "quadrupole_coupling_size_MHz": 13.5, "highest_NQR_line_MHz": 2.87}, "Cu1": {"Vzz_1e21_V_per_m2": 2.66, "asymmetry": 0.0, "Vzz_axis": "along c", "isotope": "63Cu", "quadrupole_coupling_size_MHz": 14.2, "highest_NQR_line_MHz": 7.08}, "Cu2": {"Vzz_1e21_V_per_m2": 1.96, "asymmetry": 0.0, "Vzz_axis": "along c", "isotope": "63Cu", "quadrupole_coupling_size_MHz": 10.4, "highest_NQR_line_MHz": 5.22}, "Zn": {"Vzz_1e21_V_per_m2": 2.51, "asymmetry": 0.12, "isotope": "67Zn", "quadrupole_coupling_size_MHz": 7.42, "highest_NQR_line_MHz": 2.22}}}, "ground_state": {"method": "r²SCAN", "program": "dft", "energy_above_hull_meV_per_atom": 29, "magnetic_order": "ferromagnetic", "kind_of_order_is_decided_in_this_method": false}, "notes_on_the_results": {"notes": ["By Löwdin's projections, Cu1's d orbitals hold 9.74 electrons, and dxy + dx²−y² − (dxz + dyz)/2 − dz² is −0.04, with z along the axis of Vzz; Cu2's d orbitals hold 9.66 electrons, and dxy + dx²−y² − (dxz + dyz)/2 − dz² is −0.03, with z along the axis of Vzz. These counts move charge from anions to cations, so they compare only between sites with like neighbours, and to about 0.03 electron. A positive imbalance makes Vzz more positive, but uneven p orbitals, which aren't counted, often outweigh it.", "At Ti and Zn, a coarser mesh of k-points may change the gradient by up to a quarter, or by 0.04 × 10²¹ V/m² where it is small.", "The remaining notes are on the crystal's structure and ground state.", "The magnetic order is undecided, since the lowest states are too close to rank with confidence."]}, "run_times": {"this_property": ["r²SCAN single point with electric field gradients, 2 runs (9 atoms, spin-polarised): 40 s (1,782 k-points) and 71 s (4,032 k-points) on 16 vCPUs (AMD EPYC).", "r²SCAN single point (9 atoms, 960 k-points, spin-polarised): 2.8 min on 4 vCPUs (Intel Xeon).", "Together these used 41 vCPU-minutes."]}}